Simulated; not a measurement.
{"formula": "TbAl", "space_group": "Pbcm", "property": "optical response and colour of a metal", "method": {"name": "r²SCAN", "program": "our DFT code", "known_error": "In our tests on 21 metals, its reflectance near 633 nm missed the measured one by 4 percentage points in the median, but by 19 to 28 in copper, TiN and AuAl₂, and in an earlier test by 38 in VN."}, "notes": ["The spectrum is that of independent particles, without local fields or spin–orbit coupling. The free electrons' damping isn't calculated, but taken as 0.1 eV. The transitions between bands are smeared by 0.1 eV, and their lifetimes, which would smooth peaks and dips, are left out.", "A reflectance is a flat surface's at normal incidence, and the colour is that of its mirror reflection in daylight. They and ε are means over polarisations. The film is free-standing and has that mean ε, and the sunlight is AM1.5G. The sphere is far smaller than the wavelength, and a value for a range is a mean over photon energy.", "The 4f electrons of Tb are held in the core, so every transition from or to them is missing.", "The lowest plasmon is taken as the first energy at which ε₁ rises through zero with an ε₂ under 2, or under 5 if that zero is sharp. The strongest peak of energy loss can lie far higher. Over 8 eV ε₁ often grazes zero, so the plasmon can be many eV wide, and another zero could have counted. Its energy hasn't been tested against measurement.", "The remaining notes are on the crystal's structure and ground state.", "Tb is calculated as trivalent, with its 4f electrons held in the core, so their moment and levels are left out. Its PAW file is pslibrary's, regenerated with an added f projector that was set by agreement with VASP."], "caution": "The crystal's structure or ground state is in some doubt; see the notes after the results.", "values": {"unscreened_plasma_energy_of_free_electrons_eV": 2.21, "least_unscreened_plasma_energy_over_polarisations_eV": 1.52, "polarisation_of_plasmon_and_onset": "along c", "lowest_plasmon_eV": 13.79, "interband_onset_eV": null, "reflectance_percent": {"450 nm": 49, "550 nm": 54, "633 nm": 56, "650 nm": 57}, "permittivity_at_633_nm": {"ε1": -2.6, "ε2": 20}, "interband_ε2": {"0.5 eV": 66, "0.75 eV": 48, "1 eV": 43, "1.25 eV": 32, "1.5 eV": 30, "2 eV": 20, "3 eV": 13, "5 eV": 8.0}, "plasmonic_quality_−ε1/ε2_at_633_nm": 0.13, "colour_CIELAB": {"L*": 78, "a*": 0, "b*": 5, "C*": 5}, "sunlight_absorbed_by_an_opaque_piece_percent": 42, "daylight_through_a_10_nm_film_percent": 25, "width_of_hyperbolic_range_eV": 0.0, "absorption_of_a_small_sphere_in_water_um2_per_um3": {"400 to 700 nm": 17, "700 to 1350 nm": 4.6}, "mean_interband_ε2_from_800_to_2500_nm": 42}, "structure": {"cell": {"a": 5.833, "b": 11.441, "c": 5.619}, "sites": [["Tb", "4d", 0.0955, 0.1665, 0.25], ["Tb", "4d", 0.3354, 0.4857, 0.25], ["Al", "4c", 0.5665, 0.25, 0], ["Al", "4d", 0.165, 0.9003, 0.25]], "relaxed_in": "r²SCAN", "starting_structure": "a calculated one from the Materials Project"}, "ground_state": {"method": "r²SCAN", "program": "our DFT code", "energy_above_hull_meV_per_atom": 0, "magnetic_order_without_4f_moments": "none"}, "notes_on_the_results": {"notes": ["The free electrons' plasma energy is 2.21 eV (1.5 along a, 2.1 along b and 2.8 along c). The plasmon is given for light polarised along c, where the crystal conducts best. That polarisation's ε₁ first rises through zero at 0.83 eV, but with an ε₂ of 40 that is too damped to count as a plasmon. The lowest zero that is sharp, or has little loss, is the plasmon at 13.79 eV.", "For light polarised along c, the ε₂ of the transitions between bands is already over 1 at 0.3 eV, the lowest energy that is looked at, so no onset is given. A clear window, in which it stays under 1 just above the plasmon, is looked for only where the plasmon lies under 5 eV.", "At 633 nm, depending on the polarisation, it reflects 59% along a, 52% along b and 57% along c, a contrast of 7 points.", "The absorption of a small sphere of it in water has no strong, clear peak between 0.5 and 5 eV, but rises to 68 μm² per μm³ by 5 eV. The sphere's plasmon needs ε₁ near −3.5 and a small ε₂.", "From 0.3 eV, the lowest energy that is looked at, to 0.83 eV, ε₁ is negative for one polarisation and positive for another, and that is the widest of several such stretches. But to count as hyperbolic it has to be larger in size than ε₂ in both, and no such range is 0.05 eV wide. Within that stretch it comes nearest at 0.30 eV, where ε is 43 + 50i along a, 5.2 + 86i along b and −29 + 116i along c.", "The remaining notes are on the crystal's structure and ground state.", "Learned potentials relaxed some other structures of this formula and put them higher, and DFT didn't calculate them, so one may still be lower."]}, "run_times": {"this_property": ["Our DFT code, r²SCAN single point with independent-particle optics (16 atoms, 180 k-points, 145 empty bands): 15 min on 16 vCPUs (AMD EPYC)."]}}